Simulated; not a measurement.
{"formula": "MoIr2Ge3", "space_group": "Pmc2_1", "property": "optical response and colour of a metal", "method": {"name": "r²SCAN", "program": "dft", "known_error": "In our tests on 21 metals, its reflectance near 633 nm missed the measured one by 4 percentage points in the median, but by 19 to 28 in copper, TiN and AuAl₂, and in an earlier test by 38 in VN."}, "notes": ["The spectrum is that of independent particles, without local fields or spin–orbit coupling. The free electrons' damping isn't calculated, but taken as 0.1 eV. The transitions between bands are smeared by 0.1 eV, and their lifetimes, which would smooth peaks and dips, are left out.", "A reflectance is a flat surface's at normal incidence, and the colour is that of its mirror reflection in daylight. They and ε are means over polarisations. The film is free-standing and has that mean ε, and the sunlight is AM1.5G. The sphere is far smaller than the wavelength, and a value for a range is a mean over photon energy. The dip is the lowest clear local minimum from 390 to 750 nm, and its place is only rough.", "The lowest plasmon is taken as the first energy at which ε₁ rises through zero with an ε₂ under 2, or under 5 if that zero is sharp. The strongest peak of energy loss can lie far higher. Over 8 eV ε₁ often grazes zero, so the plasmon can be many eV wide, and another zero could have counted. Its energy hasn't been tested against measurement."], "values": {"unscreened_plasma_energy_of_free_electrons_eV": 2.97, "least_unscreened_plasma_energy_over_polarisations_eV": 1.96, "polarisation_of_plasmon_and_onset": "along a", "lowest_plasmon_eV": 21.37, "interband_onset_eV": null, "reflectance_percent": {"450 nm": 42, "550 nm": 44, "633 nm": 46, "650 nm": 47}, "permittivity_at_633_nm": {"ε1": 4.7, "ε2": 16}, "dip_in_reflectance": {"wavelength_nm": 470, "reflectance_percent": 41}, "interband_ε2": {"0.5 eV": 55, "0.75 eV": 39, "1 eV": 30, "1.25 eV": 23, "1.5 eV": 19, "2 eV": 15, "3 eV": 15, "5 eV": 12}, "colour_CIELAB": {"L*": 72, "a*": 0, "b*": 2, "C*": 2}, "sunlight_absorbed_by_an_opaque_piece_percent": 49, "daylight_through_a_10_nm_film_percent": 29, "width_of_hyperbolic_range_eV": 0.0, "absorption_of_a_small_sphere_in_water_um2_per_um3": {"400 to 700 nm": 12, "700 to 1350 nm": 5.8}, "mean_interband_ε2_from_800_to_2500_nm": 31}, "structure": {"cell": {"a": 3.61, "b": 9.414, "c": 5.537}, "sites": [["Mo", "2a", 0, 0.1, 0], ["Ir", "2a", 0, 0.2123, 0.4909], ["Ir", "2b", 0.5, 0.4736, 0.4934], ["Ge", "2a", 0, 0.3871, 0.8112], ["Ge", "2b", 0.5, 0.0706, 0.6673], ["Ge", "2b", 0.5, 0.2793, 0.184]], "relaxed_in": "r²SCAN", "starting_structure": "a calculated one from the Alexandria database"}, "ground_state": {"method": "r²SCAN", "program": "dft", "energy_above_hull_meV_per_atom": 99, "magnetic_order": "none"}, "notes_on_the_results": {"notes": ["The free electrons' plasma energy is 2.97 eV (3.8 along a, 2.0 along b and 2.8 along c). The plasmon is given for light polarised along a, where the crystal conducts best. That polarisation's ε₁ first rises through zero at 1.30 eV, but with an ε₂ of 23 that is too damped to count as a plasmon. The lowest zero that is sharp, or has little loss, is the plasmon at 21.37 eV.", "For light polarised along a, the ε₂ of the transitions between bands is already over 1 at 0.3 eV, the lowest energy that is looked at, so no onset is given. A clear window, in which it stays under 1 just above the plasmon, is looked for only where the plasmon lies under 5 eV.", "At 633 nm, depending on the polarisation, it reflects 46% along a, 47% along b and 43% along c, a contrast of 4 points.", "The absorption of a small sphere of it in water has no strong, clear peak between 0.5 and 5 eV, but rises to 36 μm² per μm³ by 5 eV. The sphere's plasmon needs ε₁ near −3.5 and a small ε₂.", "From 5.58 eV to 6.54 eV, ε₁ is negative for one polarisation and positive for another, and that is the widest of several such stretches. But to count as hyperbolic it has to be larger in size than ε₂ in both, and no such range is 0.05 eV wide. Within that stretch it comes nearest at 6.05 eV, where ε is −1.0 + 12i along a, −0.01 + 11i along b and 0.97 + 12i along c."]}, "run_times": {"this_property": ["r²SCAN single point with independent-particle optics (12 atoms, 324 k-points, 162-point k-mesh for the optics, 179 bands, k·p interpolation between the k-points): 1.9 min on 4 vCPUs (AMD EPYC)."]}}